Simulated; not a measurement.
{"formula": "BiCuO2", "space_group": "P2_1/m", "property": "Raman spectrum", "method": {"name": "harmonic modes at Γ, from force constants by displacements in r²SCAN+rVV10, and Born charges and Raman tensors by perturbation theory in r²SCAN, with Placzek's formula for a powder's areas at 532 nm and 300 K, off resonance", "program": "The DFT code, with our own scripts for the modes, their symmetries and their areas", "known_error": "In our tests on 40 insulators, half of 110 measured Raman lines were met within 1.4%, and nine in ten within 7%; the line of largest area was the one that is measured strongest in 8 of 10 crystals (whose spectra we took from memory), and no efficiency was set against a measured one."}, "notes": ["Strongest means of largest area. Widths aren't calculated, and a narrow line may stand taller.", "Only a few kinds of bond are examined in naming a mode's motion, so it may also stretch others.", "The vibrations are calculated without spin–orbit coupling, which can shift them with such heavy atoms.", "The remaining notes are on the crystal's structure and ground state.", "r²SCAN binds monovalent Cu in oxides too weakly against divalent Cu and the metal, by about 0.1 eV for each Cu atom in our test against measurement. So it makes Cu₂O unstable against CuO and Cu, though the real one is stable.", "r²SCAN+rVV10 puts Cu's and Ag's filled d levels too high, so such a compound's gap is typically 0.8 to 1.5 eV too narrow, and can close."], "caution": "Some of these results are doubtful; see the notes after them.", "structure": {"cell": {"a": 6.019, "b": 3.559, "c": 6.624, "beta": 117.71}, "sites": [["Bi", "2e", 0.0864, 0.25, 0.2723], ["Cu", "2e", 0.4667, 0.25, 0.8393], ["O", "2e", 0.1248, 0.25, 0.6964], ["O", "2e", 0.7994, 0.25, 0.9205]], "relaxed_in": "r²SCAN+rVV10", "starting_structure": "a calculated one from the Materials Project"}, "values": {"lines_allowed_by_symmetry": 12, "strongest_line_cm-1": 139, "strongest_line_percent_of_area": 33, "strongest_line_efficiency_1e-9_per_cm_per_sr": 2800, "total_efficiency_1e-9_per_cm_per_sr": 8500, "lines": [{"frequency_cm-1": 62, "symmetry": "Bg", "area_percent_of_strongest": 7, "kinetic_energy_and_motion": "Bi 99%"}, {"frequency_cm-1": 92, "symmetry": "Ag", "area_percent_of_strongest": 34, "kinetic_energy_and_motion": "Bi 74%, Cu 21%"}, {"frequency_cm-1": 126, "symmetry": "Bg", "area_percent_of_strongest": 10, "kinetic_energy_and_motion": "Cu 97%; shifts CuO₂ groups"}, {"frequency_cm-1": 133, "symmetry": "Ag", "area_percent_of_strongest": 15, "kinetic_energy_and_motion": "Cu 79%, Bi 20%; shifts CuO₂ groups"}, {"frequency_cm-1": 139, "symmetry": "Ag", "area_percent_of_strongest": 100, "kinetic_energy_and_motion": "Bi 86%"}, {"frequency_cm-1": 173, "symmetry": "Ag", "area_percent_of_strongest": 14, "kinetic_energy_and_motion": "Cu 54%, O 34%; shifts CuO₂ groups"}, {"frequency_cm-1": 308, "symmetry": "Bg", "area_percent_of_strongest": 5, "kinetic_energy_and_motion": "O 98%; turns CuO₂ groups"}, {"frequency_cm-1": 319, "symmetry": "Ag", "area_percent_of_strongest": 6, "kinetic_energy_and_motion": "O 84%; turns CuO₂ groups"}, {"frequency_cm-1": 376, "symmetry": "Bg", "area_percent_of_strongest": "<1", "kinetic_energy_and_motion": "O 98%; turns CuO₂ groups"}, {"frequency_cm-1": 407, "symmetry": "Ag", "area_percent_of_strongest": 20, "kinetic_energy_and_motion": "O 93%; bends CuO₂ groups"}, {"frequency_cm-1": 605, "symmetry": "Ag", "area_percent_of_strongest": 55, "kinetic_energy_and_motion": "O 92%; stretches Cu–O"}, {"frequency_cm-1": 648, "symmetry": "Ag", "area_percent_of_strongest": 37, "kinetic_energy_and_motion": "O 86%; stretches Cu–O"}], "optical_modes_by_where_symmetry_allows_them": {"Raman": "8Ag + 4Bg", "infrared": "3Au + 6Bu"}, "mean_electronic_permittivity": 6.65}, "ground_state": {"method": "r²SCAN+rVV10", "program": "dft", "energy_above_hull_meV_per_atom": 63, "magnetic_order": "none"}, "notes_on_the_results": {"notes": ["In the vibration at 139 cm⁻¹, with the largest move of an atom taken as 0.1 Å, the first-order changes of length include −0.01 to +0.02 Å for Cu–O (1.82 Å long), +0.02 to +0.06 Å for Bi–O (2.16 to 2.47 Å long, and changing most at 2.16) and +0.07 Å for Cu–Cu (2.66 Å long).", "For the three strongest lines, the sites with at least 15% of the kinetic energy are: Bi (86%) in the Ag line at 139 cm⁻¹; O1 (85%) in the Ag line at 605 cm⁻¹; O2 (84%) in the Ag line at 648 cm⁻¹. An element's sites are numbered in the structure's order.", "With a least direct gap of only 1.35 eV in r²SCAN+rVV10, the Raman strengths are rough, and in our test a gap of 1.2 eV gave ZnO the wrong strongest line. They grow fast as a gap narrows, so any error in the gap shows in them, and a laser of 2.33 eV that is near the real gap, or above it, gives other strengths, by resonance.", "A separate calculation of its harmonic spectrum, by frozen waves, found no imaginary mode at its own wavevectors.", "The remaining notes are on the crystal's structure and ground state.", "Learned potentials relaxed some other structures of this formula and put them higher, and DFT didn't calculate them, so one may still be lower."]}, "run_times": {"this_property": ["r²SCAN+rVV10 finite-difference Γ-point phonons with their ground state (8 atoms, 180 k-points): 49 s on 16 vCPUs (AMD EPYC).", "r²SCAN DFPT permittivity and Born charges with their ground state (8 atoms, 180 k-points, further k-points of its own for the field's response): 20 s on 16 vCPUs (AMD EPYC).", "r²SCAN DFPT Raman tensors and χ⁽²⁾ with their ground state (8 atoms, 112 k-points, 462-point k-mesh for the density and further k-points of its own for the field's response): 2.3 min on 16 vCPUs (AMD EPYC).", "Together these used 55 vCPU-minutes."]}}